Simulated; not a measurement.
{"formula": "FeCo2Ni", "space_group": "P4/mmm", "property": "orbital make-up of the electronic states", "method": {"name": "r²SCAN, with Löwdin's projections of the states", "program": "our DFT code", "known_error": "In our tests on 61 crystals, our DFT code and VASP agreed within 0.05 eV on a centre and 1 point on a share nine times in ten, but another choice of orbitals often changes a share by 10 to 60% of itself, and typically moves a centre by 0.1 eV, or by 0.3 for an early metal's d and 0.7 for a metal's p."}, "notes": ["Our DFT code projects the states on free atoms' orbitals, made orthogonal by Löwdin's method, and our own script averages over energy, so counts and shares are approximate.", "A shell's centre is the mean energy of the middle 80% of its filled states, over all its element's atoms, and its marks are the means around their 10% and 90% points. Its count includes its share of the bonds, so a formally empty shell has one too.", "Energies are from the Fermi level, and states are counted down to −12 eV. A shell may have gaps between its marks, so its centre is a mean and needn't be a level. Weight in a distant band can pull a mark far out, and the centre too.", "Densities of states are of both spins, and are converged to about 5%, except beside narrow peaks and in dips. Those at the Fermi level are averaged over about 0.1 eV, so beside a steep edge they take in its tail.", "The rest of the states lies in shells that aren't named, such as most elements' outer s, or in no orbital, as between the atoms. Most metals' empty p shells aren't projected on, so their neighbours' counts and shares take in part of that weight.", "The remaining notes are on the crystal's structure and ground state.", "r²SCAN puts the magnetic metals Cr, Fe and Co too low in energy beside many of their compounds, so one that has been made can seem unstable, most of all where that element is among its competing phases.", "r²SCAN can give a metal moments that are too large, or that the real one lacks, and can choose the wrong order."], "values": {"filled_shells": {"Fe 3d": {"electrons_per_atom": 6.7, "centre_eV": -3.16, "lower_mark_eV": -5.2, "upper_mark_eV": -1.1}, "Co 3d": {"electrons_per_atom": 7.8, "centre_eV": -2.72, "lower_mark_eV": -4.8, "upper_mark_eV": -0.8}, "Ni 3d": {"electrons_per_atom": 8.8, "centre_eV": -2.26, "lower_mark_eV": -4.3, "upper_mark_eV": -0.9}}, "states_at_the_fermi_level_per_eV_per_atom": 0.71, "mean_states_per_eV_per_atom_in_ranges_from_the_fermi_level": {"−1.5 to 0 eV": 1.32, "−0.3 to 0 eV": 0.8, "0 to 0.3 eV": 0.69, "0 to 1.5 eV": 0.88}, "shares_at_the_fermi_level_percent": {"Co 3d": 53, "Ni 3d": 19, "Fe 3d": 14, "the rest": 14}, "states_at_the_fermi_level_per_eV_per_atom_of_its_element": {"Fe 3d": 0.39, "Co 3d": 0.76, "Ni 3d": 0.54}}, "structure": {"cell": {"a": 3.484, "c": 3.609}, "sites": [["Fe", "1a", 0, 0, 0], ["Co", "2e", 0, 0.5, 0.5], ["Ni", "1c", 0.5, 0.5, 0]], "relaxed_in": "r²SCAN", "starting_structure": "a calculated one from the Alexandria database"}, "ground_state": {"method": "r²SCAN", "program": "our DFT code", "energy_above_hull_meV_per_atom": 66, "magnetic_order": "ferromagnetic"}, "notes_on_the_results": {"notes": ["Within 1.5 eV of the Fermi level the density of states, per eV and atom and averaged over about 0.1 eV, is highest (2.68) at −1.45 eV. Within 1.5 eV of the Fermi level it is lowest (0.50) at +0.65 eV."]}, "run_times": {"this_property": ["Our DFT code, r²SCAN single point with density of states (4 atoms, 10×10×10 k-mesh, 6,498-point k-mesh for the density of states, spin-polarised): 62 s on 4 vCPUs (AMD EPYC)."]}}